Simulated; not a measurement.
{"formula": "AgCu2TaSe4", "space_group": "P-42m", "property": "band gap under pressure", "method": {"name": "r²SCAN+rVV10, from cells of slightly less and more volume with the shape and atoms relaxed, at 0 K", "program": "dft", "known_error": "In our tests of r²SCAN on nine mostly stiff crystals without moments, the gap's dE/d ln V was on average 1.0 eV from the measured one and its dE/dP 7 meV per GPa, though a soft crystal's error per GPa can be many times that."}, "notes": ["The slopes leave out spin–orbit coupling, which can change them.", "The remaining notes are on the crystal's structure and ground state.", "r²SCAN+rVV10 puts Cu's and Ag's filled d levels too high, so such a compound's gap is typically 0.6 to 1.1 eV too narrow, and can close."], "structure": {"cell": {"a": 5.651, "c": 6.056}, "sites": [["Ag", "1a", 0, 0, 0], ["Cu", "2f", 0.5, 0, 0.5], ["Ta", "1c", 0, 0, 0.5], ["Se", "4n", 0.2555, 0.2555, 0.2748]], "relaxed_in": "r²SCAN+rVV10", "starting_structure": "a calculated one, made by putting other elements into a structure from the Materials Project or the Crystallography Open Database and relaxing it with the learned potential PET-OMat"}, "values": {"gap_slope_with_pressure_meV_per_GPa": -30.0, "gap_slope_with_log_volume_eV": 1.02, "least_direct_gap_slope_with_log_volume_eV": 1.17, "hydrostatic_bulk_modulus_GPa": 34.1}, "ground_state": {"method": "r²SCAN+rVV10", "program": "dft", "energy_above_hull_meV_per_atom": 0, "band_gap_eV": 1.68, "band_gap_with_spin_orbit_eV": 1.65, "magnetic_order": "none"}, "notes_on_the_results": {"notes": ["With 2% less and more volume (steps of 0.02 in ln V), and the shape and atoms relaxed, the pressure changes by +0.71 and −0.65 GPa, which is a bulk modulus of 34.1 GPa. Each 1% of volume changes a by 0.31% and c by 0.39%.", "The r²SCAN+rVV10 gap changes by −22 meV when squeezed and by +19 meV when stretched, so dE/d ln V is 1.02 eV and dE/dP is −30.0 meV per GPa.", "The least direct gap changes by −25 meV when squeezed and by +22 meV when stretched, so its dE/d ln V is 1.17 eV and its dE/dP is −34.2 meV per GPa."]}, "run_times": {"this_property": ["r²SCAN+rVV10 relaxation in a fixed cell, 5 runs (8 atoms, 192 k-points): from 8 s (1 step) to 15 s (4 steps) on 16 vCPUs (AMD EPYC), summing to 55 s.", "r²SCAN+rVV10 single point with band energies, 3 runs (8 atoms, 48 k-points, bands at 54 k-points): 18 to 25 s each on 4 vCPUs (AMD EPYC), summing to 66 s.", "Together these used 19 vCPU-minutes."]}}